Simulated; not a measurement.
{"formula": "NH4C2HO4", "space_group": "P2_1/c", "property": "refractive index and optical absorption", "method": {"name": "r²SCAN+rVV10 by independent particles, moved to HSE06's gap, without excitons, local fields, phonons or spin–orbit coupling", "program": "dft", "known_error": "In our tests on three crystals of molecules or rare-gas atoms the refractive index was 6 to 9% too high, partly because their relaxed cells are denser than the measured ones."}, "notes": ["Local fields, which are strong in a molecule or a molecular ion, would lower the index most along its bonds, and can halve the birefringence, though they hardly changed a carbonate's.", "The onsets rest on HSE06's gap, which is too narrow in such crystals, and leave out excitons, which lower a real edge and so take back much of that error, or reverse it. In our two tests, that gap lay 0.3 and 0.4 eV above the measured edge of absorption.", "The remaining notes are on the crystal's structure and ground state.", "In a crystal of molecules, the gap in r²SCAN+rVV10 was typically 35 to 45% narrower than by G₀W₀ in our tests."], "structure": {"cell": {"a": 4.383, "b": 13.51, "c": 7.095, "beta": 98.55}, "sites": [["C", "4e", 0.1011, 0.1748, 0.3873], ["C", "4e", 0.1758, 0.6593, 0.2732], ["H", "4e", 0.0904, 0.5214, 0.751], ["H", "4e", 0.2301, 0.6399, 0.7612], ["H", "4e", 0.2872, 0.5641, 0.5821], ["H", "4e", 0.3859, 0.2304, 0.0113], ["H", "4e", 0.5318, 0.0445, 0.6957], ["O", "4e", 0.191, 0.2328, 0.9114], ["O", "4e", 0.2327, 0.5719, 0.3233], ["O", "4e", 0.2202, 0.1043, 0.4764], ["O", "4e", 0.3175, 0.7353, 0.3409], ["N", "4e", 0.2674, 0.5673, 0.7251]], "relaxed_in": "r²SCAN+rVV10", "starting_structure": "a calculated one from the Materials Project"}, "values": {"refractive_index_at_long_wavelengths": 1.56, "electronic_permittivity": 2.44, "refractive_index_at_589_nm": 1.58, "refractive_index_at_589_nm_by_polarisation": {"at 40° from c": 1.42, "at 49° from a": 1.58, "along b": 1.71}, "birefringence_at_long_wavelengths": 0.279, "birefringence_at_589_nm": 0.296, "abbe_number": 55, "onset_of_direct_absorption_at_1_per_μm_eV": 5.71, "onset_above_band_gap_eV": 0.9, "onset_of_direct_absorption_at_10_per_μm_eV": 6.25, "direct_absorption_at_589_nm_per_μm": 0, "efficiency_of_an_ideal_solar_cell_0.5_μm_thick_by_direct_absorption_percent": 0.0}, "ground_state": {"method": "r²SCAN+rVV10", "program": "dft", "energy_above_hull_meV_per_atom": 65, "magnetic_order": "none"}, "notes_on_the_results": {"notes": ["Every transition is moved up by 1.34 eV, which makes the least direct gap 4.94 eV, as in HSE06. The band gap in HSE06 is 4.81 eV, and without phonons nothing is absorbed between the two.", "The transition across r²SCAN+rVV10's least direct gap, at Γ, is forbidden or nearly so: its Kane energy 2|p|²/m is under 0.01 eV. The first transition at that point whose mean Kane energy is 1 eV or more lies 1.33 eV higher.", "Direct absorption that is under 1 per μm, but can still matter in a thick piece, begins at the least direct gap of 4.94 eV.", "Some polarisation reaches 1 per μm at 5.24 eV, and at 6.18 eV all of them do, a spread of 0.93 eV. The first polarisation lies at 32° from a and the last at 37° from a, 5° apart. In between, the strongest absorption falls back to 1.0 per μm, at 5.58 eV.", "Up to 12 eV, the mean ε₂, smoothed by 0.1 eV, has peaks of 1.1 at 6.4 eV, 2.5 at 7.5 eV, 3.0 at 9.4 eV and 2.4 at 10.2 eV."]}, "run_times": {"this_property": ["HSE06 single point with band energies (48 atoms, 18 k-points, bands at 6 k-points): 22 s on 16 vCPUs (AMD EPYC).", "r²SCAN+rVV10 single point with independent-particle optics (48 atoms, 40 k-points, 20-point k-mesh for the optics, 192 bands, k·p interpolation between the k-points): 27 s on 16 vCPUs (AMD EPYC).", "r²SCAN+rVV10 single point with independent-particle optics (48 atoms, 40 k-points, 1 k-point for the optics, 70 empty bands): 21 s on 16 vCPUs (AMD EPYC).", "Together these used 19 vCPU-minutes."]}}